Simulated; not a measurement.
{"formula": "LuMnInSe3", "space_group": "Cmcm", "property": "orbital make-up of the electronic states", "method": {"name": "r²SCAN+rVV10, with Löwdin's projections of the states", "program": "our DFT code", "known_error": "In our tests on 61 crystals, our DFT code and VASP agreed within 0.05 eV on a centre and 1 point on a share nine times in ten, but another choice of orbitals often changes a share by 10 to 60% of itself, and typically moves a centre by 0.1 eV, or by 0.3 for an early metal's d and 0.7 for a metal's p."}, "notes": ["Our DFT code projects the states on free atoms' orbitals, made orthogonal by Löwdin's method, and our own script averages over energy, so counts and shares are approximate.", "A shell's centre is the mean energy of the middle 80% of its filled states, over all its element's atoms, and its marks are the means around their 10% and 90% points. Its count includes its share of the bonds, so a formally empty shell has one too.", "Energies are from the valence-band top, and states are counted down to −12 eV, or −17 for Lu 5d, In 5s, In 5p and Se 4p. A shell may have gaps between its marks, so its centre is a mean and needn't be a level. Weight in a distant band can pull a mark far out, and the centre too.", "The shares of the highest filled and the lowest empty state are means over any states that are degenerate with them. Those within 0.3 eV can differ, since a flatter band nearby can outweigh that state.", "The rest of the states lies in shells that aren't named, such as most elements' outer s, or in no orbital, as between the atoms. Most metals' empty p shells aren't projected on, so their neighbours' counts and shares take in part of that weight.", "The d shell of Lu is wide enough to take in part of the neighbours' states, so its weight in the filled states can be too high.", "r²SCAN puts Lu's filled 4f levels too high, so their centre is too shallow.", "These states are calculated without spin–orbit coupling, which would split In 5p, Lu 4f and Se 4p.", "The remaining notes are on the crystal's structure and ground state.", "Without a U, the gap in r²SCAN+rVV10 of a compound with moments on an open d shell can be several times too narrow.", "r²SCAN+rVV10 can choose the wrong magnetic order, or give one to a crystal that really has none."], "structure": {"cell": {"a": 4.031, "b": 14.093, "c": 10.789}, "sites": [["Lu", "4a", 0, 0, 0], ["Mn", "4c", 0, 0.4501, 0.25], ["In", "4c", 0, 0.7429, 0.25], ["Se", "4c", 0, 0.0606, 0.25], ["Se", "8f", 0, 0.3664, 0.049]], "relaxed_in": "r²SCAN+rVV10", "starting_structure": "a calculated one from the Open Quantum Materials Database"}, "values": {"filled_shells": {"Lu 5d": {"electrons_per_atom": 2.0, "centre_eV": null, "lower_mark_eV": null, "upper_mark_eV": -1.2}, "Lu 4f": {"electrons_per_atom": 14.0, "centre_eV": -4.78, "lower_mark_eV": -4.8, "upper_mark_eV": -4.7}, "Mn 3d": {"electrons_per_atom": 5.4, "centre_eV": -3.0, "lower_mark_eV": -4.3, "upper_mark_eV": -1.1}, "In 5s": {"electrons_per_atom": 1.9, "centre_eV": -3.1, "lower_mark_eV": -5.4, "upper_mark_eV": -0.6}, "In 5p": {"electrons_per_atom": 1.0, "centre_eV": null, "lower_mark_eV": null, "upper_mark_eV": -1.5}, "Se 4p": {"electrons_per_atom": 4.7, "centre_eV": -2.7, "lower_mark_eV": -4.7, "upper_mark_eV": -0.9}}, "shares_within_0.3_eV_of_the_valence_band_top_percent": {"Se 4p": 58, "In 5s": 20, "Mn 3d": 15, "Lu 5d": 2, "In 5p": 2, "the rest": 3}, "shares_within_0.3_eV_of_the_conduction_band_bottom_percent": {"Mn 3d": 45, "Lu 5d": 30, "In 5p": 10, "Se 4p": 8, "the rest": 7}, "shares_of_the_highest_filled_state_percent": {"Se 4p": 63, "In 5s": 19, "Mn 3d": 12, "Lu 5d": 1, "In 5p": 1, "the rest": 3}, "shares_of_the_lowest_empty_state_percent": {"Mn 3d": 34, "Lu 5d": 29, "In 5p": 20, "Se 4p": 7, "the rest": 9}}, "ground_state": {"method": "r²SCAN+rVV10", "program": "our DFT code", "energy_above_hull_meV_per_atom": 64, "magnetic_order": "antiferromagnetic"}, "notes_on_the_results": {"notes": ["Part of Lu 5d lies far down, among the s bands, which pull its lower mark down to −12.7 eV, and can pull its centre too, which comes out at −3.95 eV, so neither is given as a value.", "Part of In 5p lies far down, among the s bands, which pull its lower mark down to −12.9 eV, and can pull its centre too, which comes out at −4.59 eV, so neither is given as a value."]}, "run_times": {"this_property": ["Our DFT code, r²SCAN+rVV10 single point with density of states (24 atoms, 48 k-points, 336-point k-mesh for the density of states, spin-polarised): 7.2 min on 16 vCPUs (Intel Xeon)."]}}